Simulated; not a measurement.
{"material": "amorphous Ta₅₉Lu₂₂Si₁₉ oxide", "nominal_atomic_percent": {"Lu": 6.91, "O": 68.6, "Si": 5.97, "Ta": 18.52}, "how_its_cells_were_made": "The learned potential PET-MAD-S 1.6 cooled 6 melts of about 102 atoms (starting temperature 4200 to 4500 K) at 91 to 99 K/ps, with its pressure corrected to DFT's, to 45% of their starting temperature, and then to 300 K in a few ps. VASP, in r²SCAN+rVV10 without spin, then relaxed each glass's atoms and volume at 0 K. Springs kept the hot anions from pairing. So fast a quench leaves more disorder than a real glass has, and the composition may really crystallise or unmix.", "cells": 5, "density": {"method": "The volume that VASP's r²SCAN+rVV10 gave after the learned potential's quench.", "known_error": "It was 4% from the measured density (root mean square) in 45 oxide glasses and dense films.", "g_per_cm3": 7.02}, "thermal_conductivity": {"method": "Calculated by the harmonic theory of Allen and Feldman, in r²SCAN+rVV10 without spin, by our plane-wave PAW DFT code. That relaxed each cell's atoms again at its volume, to 0.003 eV/Å, and found its force constants by perturbation theory, at 500 eV and Γ. They were interpolated to 4×4×4 wavevectors, with the long-ranged forces of the Born charges. A mode's diffusivity sums its couplings to the others by the heat flux, and we gave that sum's delta function a Gaussian's standard deviation of 1.1 meV, which is four spacings of the lower half of the modes. The modes have Bose–Einstein statistics, and the structure is frozen at every temperature. Anharmonicity, the long free paths of sound waves, any electrons' heat and a film's interfaces are left out.", "known_error": "It usually reads low, and it failed its check on films. For about 55 bulk oxide glasses at room temperature, it gave a median 0.8 of the measured value, and 0.65 to 1.1 for eight in ten. About a quarter of those were measured as diffusivities, which we multiplied by our own heat capacities. For 19 oxide and nitride films the median was 0.8 too, but that range was 0.5 to 1.6, and it predicted the changes between one laboratory's films no better than assuming none. In–Zn and In–Ga–Zn oxides read 0.45 to 0.75, and no oxide of Hf or Zr could be checked. Other temperatures are nearly unchecked, and the cold values can be much lower still, as Si₃N₄'s was at 100 K.", "numerical_tests": "In tests on three to fourteen oxide cells each, other k-points, a higher cutoff or HSE06 moved the value at 300 K by under 2%. Twice the atoms moved Al₂O₃'s by 2%, and SiO₂'s by −1 ± 8%. VASP's force constants, with our own sum, agreed within 3% in two cells.", "cautions": ["Some of these results are doubtful; see the notes after them."], "at_300_k_w_per_m_k": 0.615, "its_standard_error_over_the_cells": 0.02, "by_cell_at_300_k_w_per_m_k": {"1": 0.614, "2": 0.554, "3": 0.602, "4": 0.634, "5": 0.672}, "thermal_diffusivity_at_300_k_mm2_per_s": 0.284, "by_temperature_w_per_m_k": {"100 K": 0.329, "150 K": 0.435, "200 K": 0.513, "250 K": 0.571, "300 K": 0.615, "400 K": 0.674, "500 K": 0.71, "600 K": 0.732}, "notes_on_the_results": {"cautions": ["In cells 2 and 5, some interpolated modes away from Γ are imaginary, and are left out."]}}, "minimum_thermal_conductivity": {"method": "Cahill and Pohl's formula, for comparison, with the speeds of sound from Voigt's averages of VASP's r²SCAN+rVV10 elastic constants. For those a learned potential proposed how the ions follow a strain.", "known_error": "For about 75 oxides and nitrides, the value at 300 K was a median 1.0 times the measured one, and 0.7 to 1.6 for eight in ten. Such cells' Young's moduli average about a fifth under the measured ones, so the speeds are probably a tenth low.", "longitudinal_and_transverse_speeds_km_per_s": [4.06, 2.21], "at_300_k_w_per_m_k": 0.76, "at_high_temperature_w_per_m_k": 0.82}, "thermodynamics": {"method": "Our harmonic sums over the same r²SCAN+rVV10 modes of our DFT code, at constant volume.", "known_error": "They weren't checked against measurements. They leave out anharmonicity, expansion, the glass transition and the configurational entropy.", "heat_capacity_j_per_g_k": {"100 K": 0.135, "150 K": 0.195, "200 K": 0.243, "250 K": 0.28, "300 K": 0.308, "400 K": 0.347, "500 K": 0.37, "600 K": 0.385}, "vibrational_entropy_at_300_k_j_per_k_and_mole_of_atoms": 20.0, "zero_point_energy_mev_per_atom": 75.4}, "vibrations": {"method": "Our sums over the same harmonic r²SCAN+rVV10 modes and Allen–Feldman diffusivities of our DFT code, with the cells pooled. A participation ratio is 1 where all atoms share a mode's energy equally.", "known_error": "They weren't checked against measurements. In four cells of various glasses, VASP's wavenumbers agreed within about 5 cm⁻¹ (root mean square). So small a cell describes the lowest band poorly, and overstates a localised mode's participation ratio.", "columns": ["per cent of the modes", "their mean diffusivity in mm²/s", "per cent of the conductivity at 300 K", "their mean participation ratio at Γ", "per cent of the infrared intensity at Γ, by the Born charges of every cell"], "by_wavenumber_per_cm": {"0 to 100": [11.2, 0.479, 26.0, 0.22, 0.7], "100 to 200": [17.6, 0.304, 25.0, 0.32, 3.5], "200 to 300": [15.0, 0.252, 16.4, 0.37, 10.9], "300 to 400": [13.2, 0.242, 12.4, 0.33, 11.9], "400 to 500": [11.2, 0.194, 7.4, 0.26, 12.1], "500 to 600": [8.0, 0.164, 3.7, 0.17, 13.4], "600 to 700": [6.9, 0.236, 3.8, 0.17, 14.6], "700 to 800": [5.0, 0.284, 2.6, 0.18, 12.2], "800 to 900": [4.7, 0.265, 1.8, 0.16, 8.4], "900 to 1000": [4.1, 0.145, 0.7, 0.12, 5.9], "1000 to 1100": [2.3, 0.122, 0.2, 0.07, 4.5], "1100 to 1200": [0.7, 0.056, 0.0, 0.03, 1.7], "1200 to 1300": [0.1, 0.017, 0.0, 0.03, 0.1]}}, "dielectric_response": {"method": "Perturbation theory in r²SCAN+rVV10 by our DFT code, on a shifted 2×2×2 mesh, with the ions' part from the harmonic modes at Γ. One soft mode can dominate that part in a cell, so these are medians over every cell.", "known_error": "These weren't themselves checked against measurements. In 356 oxide cells both constants were a median 2% above those of a method in VASP, whose static constant erred by about 25% against measured oxides. That one was 1.6 to 1.8 times too high for five of nine films with much La or Zr, and only 0.4 to 0.6 of the four highest measured constants, those of Nb₂O₅, SrTa₂O₆, LaLuO₃ and a bismuth borate.", "electronic_dielectric_constant": 3.74, "static_dielectric_constant": 14.7, "mean_born_charges_e": {"Lu": 3.89, "O": -2.25, "Si": 3.74, "Ta": 5.68}}, "notes_on_the_results": {"remarks": ["One melt gave no relaxation. The relaxation stalled."]}, "run_times": ["r²SCAN+rVV10 relaxation, perturbation theory with a field and Allen–Feldman sums in our DFT code, 5 runs (102 atoms): 588 to 733 s each on 16 vCPUs (AMD EPYC, Intel Xeon)."]}